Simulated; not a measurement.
{"material": "amorphous Sn₀.₇La₀.₃O₁.₈₅ on GaN", "family": "amorphous insulators on GaN and silicon carbide", "design": {"channel": "GaN", "host": "Sn", "guest": "La", "share": 0.3, "nitrogen": 0}, "what": "band alignment of amorphous Sn₀.₇La₀.₃O₁.₈₅ on GaN(0001)", "method": "The line-up is the mean of 10 stacks in r²SCAN, and the insulator's edges are the median of 6 vibrating cells in dielectric-dependent PBE0. All were quenched with the learned potential PET-MAD. The channel's edges are HSE06's, with spin–orbit coupling. The code is our DFT code, but for the channel's lattice and spin–orbit shift and the permittivity, which are VASP's. The interfaces are abrupt, with no interlayer. A stack has a gap if r²SCAN gives it over 0.3 eV at its one k-point. The others are averaged in, and the barriers are unsound if they are the majority. The optical permittivity is from r²SCAN in VASP.", "check_against_measurements": {"summary": "Barriers for holes were compared with 18 photoemission values from three groups, mostly of simple oxides on GaN. A change of insulator within one group's values was 0.63 eV off, against 1.03 eV for predicting no change, but among the metal oxides alone it was hardly better than predicting no change. Barriers for electrons failed the same check (1.6 eV off, no better than no change), and oxynitrides, the interface's own dipole and the other properties are unchecked.", "properties": {"barrier for holes": {"bar": "missed, with an error in a change of 0.63 eV, where 0.5 was allowed and predicting no change gives 1.03", "least_change_taken_as_resolved": "0.65 eV"}}, "failed": {"barrier for electrons": "an error in a change of 1.63 eV, against a bar of 0.50 and 1.60 for predicting no change"}}, "known_limit": "Against 12 measured cases on GaN and SiC, ten of this method's conduction edges were within about 0.8 eV, as often high as low. MgO's was about 3 eV too low, and that of an oxide of Al and Ti 1.5 eV too high. So a change in the barrier for electrons between insulators was no better than predicting none.", "caveats": ["By our own rule, a cell is partly crystallised if its cations' strongest Bragg peak is over half a perfect crystal's. Glassy ones have 0.15 to 0.4 of it, and some lie between.", "The hybrid's gaps of these glasses can miss those of real films by about 2 eV either way. Silica's is 9.9 eV against a measured 8.9 (Afanas'ev and Stesmans, 2000), and MgO's barriers on GaN are 2.3 eV for holes and 0.1 for electrons, against a measured 1.2 and 2.8 (Supardan and colleagues, 2019)."], "percent_of_stacks_with_a_gap": 100.0, "channel_gap_ev": 3.154, "values": {"electron_barrier_ev": -0.56, "hole_barrier_ev": 1.251, "insulator_gap_ev": 3.845, "density_g_cm3": 6.226, "optical_permittivity": 3.986}, "standard_errors_of_sampling": {"electron_barrier_ev": 0.118, "hole_barrier_ev": 0.113, "insulator_gap_ev": 0.067, "density_g_cm3": 0.053, "optical_permittivity": 0.059}, "partly_crystallised_but_counted_with_the_rest": {"stacks": "0 of 10", "cells_of_the_glass": "0 of 6"}, "definitions": "The barrier for holes is the channel's valence edge less the insulator's, and that for electrons is the insulator's conduction edge less the channel's. By our own rule, the glass's valence edge passes over one filled level for every 20 anions, which in oxides usually puts it 0.2 to 0.7 eV under the highest, and with nitrogen can put it further. Its conduction edge passes over up to as many empty levels that are spread over fewer than ten atoms.", "run_times": ["r²SCAN and HSE06 on the channel's crystal in our DFT code (4 atoms): 11 s on 16 vCPUs (Intel Xeon).", "melt, quench and vibrations of the glass with PET-MAD, 6 runs (114 atoms): 973 to 2,774 s each on 4 vCPUs (AMD EPYC, Intel Xeon).", "r²SCAN relaxation of the glass in our DFT code, 6 runs (114 atoms): 178 to 932 s each on 16 vCPUs (AMD EPYC, Intel Xeon).", "levels of the glass in our DFT code, once with HSE06 and twice with dielectric-dependent PBE0, 6 runs (114 atoms): 423 to 770 s each on 16 vCPUs (AMD EPYC, Intel Xeon).", "melt and quench of the insulator on the channel with PET-MAD, 10 runs (291 atoms): 539 to 1,801 s each on 16 vCPUs (AMD EPYC, Intel Xeon).", "r²SCAN relaxation of the stack in our DFT code, 10 runs (381 atoms): 445 to 989 s each on 16 vCPUs (Intel Xeon)."]}